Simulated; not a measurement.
{"formula": "SrCu2In5", "space_group": "Immm", "property": "relaxed structure and formation energy", "method": {"name": "r²SCAN", "program": "dft", "known_error": "On alloys and other crystals with few anions or none in our tests, it missed measured formation enthalpies by 0.05 eV per atom and volumes by 1.5% on average. Its competing phases and elements may have used any of our builds. Put on one zero, their energies agreed within 0.13 meV per atom in nine of ten, but about one magnetic run in fifty ended in another state."}, "notes": ["A learned potential took the relaxation's first steps, and DFT finished it. No distortion of lower symmetry was looked for, except any that an order of spins or orbitals brings, so the crystal may be unstable against one.", "The hull is built from a list of measured and predicted phases of these elements, in the same method. Most of those were relaxed by a learned potential and then loosely by DFT, which in a few left the potential's cell as it was.", "In our tests the cohesive energies of 22 transition metals missed by 0.4 eV per atom on average, and a compound carries its elements' errors in proportion.", "The states at the Fermi level are averaged over about 0.1 eV.", "A label such as In1 counts that element's sites, in the structure's order.", "The formation energy is relative to fcc Sr (ferromagnetic in r²SCAN, unlike the real metal; the moments lower that metal by about 8 meV per Sr atom), fcc Cu and tetragonal In.", "Our list of phases has no other structure of this formula, so none was compared."], "structure": {"cell": {"a": 4.387, "b": 7.784, "c": 10.741}, "sites": [["Sr", "2a", 0, 0, 0], ["Cu", "4j", 0.5, 0, 0.2568], ["In", "2d", 0.5, 0, 0.5], ["In", "8l", 0, 0.1961, 0.347]], "relaxed_in": "r²SCAN", "before_relaxation": {"source": "a guess, made by putting other elements into a known structure and scaling its cell", "space_group": "Immm", "cell": {"a": 4.32, "b": 8.037, "c": 10.657}, "sites": [["Sr", "2a", 0, 0, 0], ["Cu", "4j", 0.5, 0, 0.2423], ["In", "2d", 0.5, 0, 0.5], ["In", "8l", 0, 0.1927, 0.3542]]}}, "values": {"formation_energy_eV_per_atom": -0.259, "energy_above_hull_meV_per_atom": 22, "cohesive_energy_eV_per_atom": 2.96, "band_gap_eV": 0.0, "states_at_fermi_level_per_eV_per_atom": 0.28, "unenhanced_sommerfeld_coefficient_mJ_per_K2_per_mol_of_atoms": 0.66, "density_g_per_cm3": 7.14, "volume_Å3_per_atom": 22.92, "magnetic_order": "none", "dimensions_of_bonding": 3, "is_polar": false, "nearest_neighbours_Å": {"Cu–In": 2.61, "Sr–Cu": 3.52}, "neighbours": {"Sr": "4 Cu at 3.52 Å and 14 In (8 at 3.62, 2 at 3.89 and 4 at 4.03 Å)", "Cu": "7 In (3 at 2.61 and 4 at 2.84 Å) and 2 Sr at 3.52 Å", "In1": "2 Cu at 2.61 Å (180° apart), 8 In at 3.14 Å and 2 Sr at 3.89 Å", "In2": "3 Cu (1 at 2.61 and 2 at 2.84 Å), 6 In (1 at 3.05, 4 at 3.14 and 1 at 3.29 Å) and 3 Sr (2 at 3.62 and 1 at 4.03 Å)"}, "lowest_mixture_of_other_formulas": [{"formula": "CuIn2", "space_group": "Fm-3m", "share_of_atoms": 0.487, "formation_energy_eV_per_atom": -0.078, "structure_is_by_analogy": true}, {"formula": "SrIn2", "space_group": "P6_3/mmc", "share_of_atoms": 0.338, "formation_energy_eV_per_atom": -0.621, "structure_is_from": "the Materials Project"}, {"formula": "SrCu7In6", "space_group": "Cmcm", "share_of_atoms": 0.175, "formation_energy_eV_per_atom": -0.191, "structure_is_from": "the Materials Project"}], "energy_above_that_mixture_meV_per_atom": 22}, "notes_on_the_results": {"notes": ["The relaxed crystal is itself among the listed phases, one from Alexandria.", "No moments survive from a start with parallel spins."]}, "run_times": {"relaxation_and_ground_state": ["The learned potential PET-MAD, first guess at the structure, which DFT may not use (8 atoms): 11 s on 4 vCPUs (AMD EPYC).", "r²SCAN single point, 4 runs (8 atoms): from 10 s (192 k-points, light settings) to 27 s (540 k-points) on 4 vCPUs (Intel Xeon), summing to 67 s.", "r²SCAN relaxation (8 atoms, 288 k-points, 5 steps): 23 s on 16 vCPUs (Intel Xeon).", "r²SCAN single point with band energies (8 atoms, 288 k-points, bands at 193 k-points): 13 s on 16 vCPUs (AMD EPYC).", "Together these used 15 vCPU-minutes."]}}